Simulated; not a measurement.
{"formula": "Sc2Te5O13", "space_group": "P-1", "property": "relaxed structure and formation energy", "method": {"name": "r²SCAN+rVV10", "program": "our DFT code", "known_error": "On layered crystals in our tests, it missed measured formation enthalpies by 0.08 eV per atom and volumes by 1.9% on average. Its competing phases and elements may have used any of our builds. Put on one zero, their energies agreed within 0.13 meV per atom in nine of ten, but about one magnetic run in fifty ended in another state."}, "notes": ["A learned potential took the relaxation's first steps, and DFT finished it. No distortion of lower symmetry was looked for, except any that an order of spins or orbitals brings, so the crystal may be unstable against one.", "The values with spin–orbit coupling rest on a further run, with no atom moved. All the others leave it out. In our tests on six compounds, our DFT code and VASP differed by 0.01 eV per atom on average in the coupling's effect on the formation energy.", "The hull is built from a list of measured and predicted phases of these elements, in the same method. Most of those were relaxed by a learned potential and then loosely by DFT, which in a few left the potential's cell as it was.", "In our tests the cohesive energies of 22 transition metals missed by 0.4 eV per atom on average, and a compound carries its elements' errors in proportion.", "A label such as Sc1 counts that element's sites, in the structure's order.", "Our list of phases has no other structure of this formula, so none was compared.", "The gap in r²SCAN+rVV10 is typically 20 to 30% too narrow, by our tests."], "structure": {"cell": {"a": 6.598, "b": 8.531, "c": 10.371, "alpha": 86.46, "beta": 86.27, "gamma": 74.06}, "sites": [["Sc", "2i", 0.0105, 0.2548, 0.2463], ["Sc", "2i", 0.4478, 0.9563, 0.8093], ["Te", "2i", 0.1432, 0.86, 0.0991], ["Te", "2i", 0.1648, 0.2983, 0.6374], ["Te", "2i", 0.2657, 0.8984, 0.478], ["Te", "2i", 0.2888, 0.3813, 0.9745], ["Te", "2i", 0.4545, 0.4114, 0.2992], ["O", "2i", 0.0256, 0.8543, 0.5666], ["O", "2i", 0.0471, 0.3286, 0.0509], ["O", "2i", 0.0673, 0.7721, 0.2827], ["O", "2i", 0.0785, 0.5126, 0.6962], ["O", "2i", 0.1422, 0.0022, 0.9111], ["O", "2i", 0.2301, 0.0171, 0.1844], ["O", "2i", 0.3051, 0.7309, 0.7784], ["O", "2i", 0.3192, 0.2444, 0.2915], ["O", "2i", 0.3367, 0.0072, 0.6148], ["O", "2i", 0.3543, 0.2178, 0.7703], ["O", "2i", 0.3504, 0.4932, 0.1171], ["O", "2i", 0.449, 0.6854, 0.5193], ["O", "2i", 0.4794, 0.1763, 0.0152]], "relaxed_in": "r²SCAN+rVV10", "before_relaxation": {"source": "a calculated one from the Materials Project", "space_group": "P-1", "cell": {"a": 6.63, "b": 8.583, "c": 10.475, "alpha": 86.46, "beta": 86.42, "gamma": 74.07}, "sites": [["Sc", "2i", 0.0112, 0.2556, 0.2468], ["Sc", "2i", 0.4465, 0.9561, 0.8095], ["Te", "2i", 0.1419, 0.8617, 0.1001], ["Te", "2i", 0.1642, 0.2979, 0.6411], ["Te", "2i", 0.2653, 0.8987, 0.4809], ["Te", "2i", 0.2895, 0.3802, 0.9773], ["Te", "2i", 0.4563, 0.4094, 0.2986], ["O", "2i", 0.0258, 0.8547, 0.5671], ["O", "2i", 0.0493, 0.3285, 0.053], ["O", "2i", 0.0662, 0.7722, 0.2801], ["O", "2i", 0.0789, 0.5114, 0.6978], ["O", "2i", 0.1412, 0.0019, 0.9116], ["O", "2i", 0.2298, 0.0167, 0.1847], ["O", "2i", 0.3044, 0.732, 0.7773], ["O", "2i", 0.3204, 0.2446, 0.2903], ["O", "2i", 0.3354, 0.0077, 0.6159], ["O", "2i", 0.3521, 0.2171, 0.7727], ["O", "2i", 0.3531, 0.4909, 0.1178], ["O", "2i", 0.4482, 0.6876, 0.522], ["O", "2i", 0.4795, 0.1768, 0.0169]]}}, "values": {"formation_energy_eV_per_atom": -1.853, "energy_above_hull_meV_per_atom": 0, "cohesive_energy_eV_per_atom": 4.75, "band_gap_eV": 3.23, "gap_is_direct": false, "least_direct_gap_eV": 3.41, "density_g_per_cm3": 5.56, "volume_Å3_per_atom": 13.99, "magnetic_order": "none", "formation_energy_with_spin_orbit_eV_per_atom": -1.839, "band_gap_with_spin_orbit_eV": 3.2, "least_direct_gap_with_spin_orbit_eV": 3.38, "dimensions_of_bonding": 3, "is_polar": false, "nearest_neighbours_Å": {"Te–O": 1.88, "Sc–O": 2.02}, "neighbours": {"Sc1": "6 O at 2.02 to 2.25 Å [ScO₆ octahedron, uneven bonds, angles 71 to 113°]", "Sc2": "7 O at 2.09 to 2.41 Å [1 more O at 2.98 Å]", "Te1": "4 O at 1.88 to 2.23 Å", "Te2 and Te3": "4 O (3 at 1.89 to 1.93 and 1 at 2.45 to 2.48 Å) [TeO₃ trigonal pyramid]", "Te4": "3 O (2 at 1.89 and 1 at 1.93 Å) [TeO₃ trigonal pyramid]", "Te5": "4 O (2 at 1.88 and 2 at 2.07 Å)", "O1, O5 and O9": "2 Te (1 at 1.89 to 1.93 and 1 at 2.23 to 2.48 Å) and 1 Sc at 2.13 to 2.17 Å", "O2, O4, O10 and O13": "1 Te at 1.89 Å and 1 Sc at 2.02 to 2.16 Å (Te–O–Sc 117 to 178°)", "O3, O11 and O12": "2 Te at 1.92 to 2.08 Å (127 to 136° apart)", "O6 and O8": "1 Te at 1.88 Å and 2 Sc at 2.10 to 2.25 Å", "O7": "1 Te at 1.88 Å and 2 Sc at 2.08 and 2.41 Å"}, "shortest_distances_of_other_pairs_Å": {"Sc–Sc": 3.56}, "lowest_mixture_of_other_formulas": [{"formula": "Sc2(TeO3)3", "space_group": "Pnma", "share_of_atoms": 0.7, "formation_energy_eV_per_atom": -2.151, "structure_is_by_analogy": true}, {"formula": "TeO2", "space_group": "P4_32_12", "share_of_atoms": 0.3, "formation_energy_eV_per_atom": -1.121, "structure_is_from": "the Materials Project"}], "energy_above_that_mixture_meV_per_atom": -11}, "notes_on_the_results": {"notes": ["Its formula gives only the ratio of its atoms. Judged by their distances, some form Te4O10 groups.", "Through its 6 O, Sc1 shares an edge with 1 Sc, and corners with 1 Sc (Sc–O–Sc 126°) and 7 Te. Through its 7 O, Sc2 shares edges with 1 Sc and 2 Te, and corners with 1 Sc and 5 Te. Through its 3 to 4 O, each Te shares edges with 0 to 1 Sc and 0 to 1 Te, and corners with 1 to 4 Sc and 1 to 2 Te (Te–O–Te 119 to 136°).", "The strongest bonds, judged by their lengths, form a three-dimensional network, which would be layers without the Te–O bonds of 2.48 Å or more.", "The formation energy is relative to hcp Sc (ferromagnetic in r²SCAN+rVV10, unlike the real metal; the moments lower that metal by about 40 meV per Sc atom), trigonal Te and O₂ molecules.", "The Sc₂(TeO₃)₃ in the mixture lies 15 meV per atom below a measured form, which is in space group P2_1/c (COD 4338818).", "The relaxed crystal is itself among the listed phases, one from the Materials Project, and the Materials Project or the COD lists a sample in its space group.", "No moments survive from a start with parallel spins.", "The band gap is indirect, from a point near k = (0.34, −0.09, 0.22) to the zone-boundary point k = (0, 0.5, 0.5). The least direct gap lies at a point near k = (0.23, 0.41, 0.48). Here k is in the reciprocal axes of the conventional cell."]}, "run_times": {"relaxation_and_ground_state": ["The learned potential PET-MAD, first guess at the structure, which DFT may not use (40 atoms): 16 s on 4 vCPUs (Intel Xeon).", "Our DFT code, r²SCAN+rVV10 single point, 3 runs (40 atoms): from 5 s (12 k-points) to 27 s (72 k-points) on 16 vCPUs (AMD EPYC), summing to 46 s.", "Our DFT code, r²SCAN+rVV10 relaxation (40 atoms, 18 k-points, 9 steps): 20 s on 16 vCPUs (AMD EPYC).", "Our DFT code, r²SCAN+rVV10 single point with band energies, 3 runs (40 atoms, 18 k-points): from 20 s (bands at 30 k-points) to 38 s (bands at 111 k-points) on 16 vCPUs (AMD EPYC), summing to 87 s.", "Our DFT code, r²SCAN+rVV10+SOC single point with band energies (40 atoms, 12 k-points, bands at 14 k-points): 49 s on 16 vCPUs (AMD EPYC).", "Together these used 55 vCPU-minutes."]}}